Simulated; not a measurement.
{"formula": "Ta2InC", "space_group": "P6_3/mmc", "property": "Bader charges", "method": {"name": "r²SCAN, with Bader's analysis of the density", "program": "our DFT code", "known_error": "In our tests on over 100 crystals, our DFT code's and VASP's mean charges of an element differed by 0.01 e in the median, and by about 0.3 e at most, in perchlorates, where our DFT code's match a calculation with all the electrons."}, "notes": ["A Bader charge is not an oxidation state: in a salt it's usually smaller, and in an alloy it also counts how the atoms share the space.", "Our own script averages the atoms' charges, and gives any maximum of the density on a bond between two like atoms of a non-metal or metalloid to those atoms.", "Electrons between the atoms, as in an electride, count as an atom's unless the density has a maximum there.", "The values leave out spin–orbit coupling."], "values": {"mean_charges_e": {"Ta": 1.26, "In": -0.49, "C": -2.03}, "mean_basin_volumes_Å3": {"Ta": 14.5, "In": 21.9, "C": 11.2}}, "structure": {"cell": {"a": 3.15, "c": 14.448}, "sites": [["Ta", "4f", "1/3", "2/3", 0.5833], ["In", "2c", "1/3", "2/3", 0.25], ["C", "2a", 0, 0, 0]], "relaxed_in": "r²SCAN", "starting_structure": "a calculated one from the Alexandria database"}, "ground_state": {"method": "r²SCAN", "program": "our DFT code", "energy_above_hull_meV_per_atom": 59, "magnetic_order": "none"}, "run_times": {"this_property": ["Our DFT code, r²SCAN single point with Bader charges (8 atoms, 1,024 k-points): 34 s on 4 vCPUs (Intel Xeon)."]}}